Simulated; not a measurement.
{"formula": "K2GaF5", "space_group": "C2/m", "property": "spin–orbit splittings at the band edges", "method": {"name": "r²SCAN with spin–orbit coupling", "program": "dft", "known_error": "In our tests on 11 semiconductors with no atom heavier than tellurium, r²SCAN's split-off energies were typically 5% under the measured ones (in Carrier and Wei, arXiv:cond-mat/0403409), while its gaps are usually too narrow, and its spin splittings have had only one test against measurement (Sakano et al., arXiv:1205.3005)."}, "notes": ["The bands, and so the gap, were made self-consistent with spin–orbit coupling, with no atom moved.", "The crystal has an inversion, which with time reversal keeps every level twofold, so no band's spins are split.", "Coordinates of k are in the reciprocal axes of the conventional cell.", "The remaining notes are on the crystal's structure and ground state.", "The gap of a halide in r²SCAN is typically 25 to 35% too narrow, by our tests."], "structure": {"cell": {"a": 12.96, "b": 5.643, "c": 7.202, "beta": 118.12}, "sites": [["K", "4i", 0.0264, 0, 0.7518], ["K", "4i", 0.333, 0, 0.7254], ["Ga", "4i", 0.3116, 0, 0.2189], ["F", "4e", 0.25, 0.25, 0], ["F", "4i", 0.1603, 0, 0.1943], ["F", "4i", 0.4409, 0, 0.1708], ["F", "8j", 0.1371, 0.2601, 0.5809]], "relaxed_in": "r²SCAN", "starting_structure": "a guess, made by putting other elements into another crystal's structure, and relaxing or resizing it with learned potentials"}, "values": {"r²SCAN_gap_without_the_coupling_eV": 6.89, "r²SCAN_gap_with_the_coupling_eV": 6.89, "valence_top_at": "zone-boundary point k = (1, 0, 0)", "conduction_bottom_at": "Γ", "valence_spin_splitting_meV": 0, "valence_spin_splitting_coefficient_α_eV_Å": 0, "conduction_spin_splitting_meV": 0, "conduction_spin_splitting_coefficient_α_eV_Å": 0}, "ground_state": {"method": "r²SCAN", "program": "dft", "energy_above_hull_meV_per_atom": 0, "magnetic_order": "none"}, "notes_on_the_results": {"notes": ["Without the coupling, neither edge is a threefold level that lies clear of the other bands, so no split-off energy is given."]}, "run_times": {"this_property": ["r²SCAN+SOC single point with band energies (16 atoms, 48 k-points, with a search for the band edges over many further k-points): 23 s on 16 vCPUs (Intel Xeon)."]}}